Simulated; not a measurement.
{"formula": "Li3MnV4O12", "space_group": "P1", "property": "orbital make-up of the electronic states", "method": {"name": "r²SCAN+U (U = 1.7 eV on Mn and 1 eV on V), with Löwdin's projections of the states", "program": "our DFT code", "known_error": "In our tests on eleven compounds of Cr to Ni, VASP's U, which acts on other orbitals than our DFT code's, gave the d states 1 to 9 points more of the valence edge, in one made the lowest empty state another band's, and moved the d states' centre up by up to 0.4 eV and the anion's p down by up to 0.6 in the five where those were compared, while another choice of orbitals often changes a share by 10 to 60% of itself."}, "notes": ["Our DFT code projects the states on free atoms' orbitals, made orthogonal by Löwdin's method, and our own script averages over energy, so counts and shares are approximate.", "A shell's centre is the mean energy of the middle 80% of its filled states, over all its element's atoms, and its marks are the means around their 10% and 90% points. Its count includes its share of the bonds, so a formally empty shell has one too.", "What a shell has below the lowest energy that is counted, as in the 2s bands of N, O and F, is left out, so its count can be short.", "Energies are from the valence-band top, and states are counted down to −12 eV. A shell may have gaps between its marks, so its centre is a mean and needn't be a level. Weight in a distant band can pull a mark far out, and the centre too.", "The U lowers the filled states of the shell that it acts on and raises the empty ones, so these figures depend on its size.", "The shares of the highest filled and the lowest empty state are means over any states that are degenerate with them. Those within 0.3 eV can differ, since a flatter band nearby can outweigh that state.", "The rest of the states lies in shells that aren't named, such as most elements' outer s, or in no orbital, as between the atoms. Most metals' empty p shells aren't projected on, so their neighbours' counts and shares take in part of that weight.", "The remaining notes are on the crystal's structure and ground state.", "In our tests on oxides, the gap in r²SCAN with a U missed measured ones by 0.5 eV on average, and was about as often too wide as too narrow.", "r²SCAN+U can choose the wrong magnetic order, or give one to a crystal that really has none."], "caution": "The crystal's structure or ground state is in some doubt; see the notes after the results.", "structure": {"cell": {"a": 5.61, "b": 6.876, "c": 6.822, "alpha": 86.27, "beta": 74.87, "gamma": 74.89}, "sites": [["Li", "1a", 0, 0, 0], ["Li", "1a", 0.0249, 0.6672, 0.327], ["Li", "1a", 0.5284, 0.0974, 0.8804], ["Mn", "1a", 0.5104, 0.7924, 0.2068], ["V", "1a", 0.032, 0.4795, 0.8946], ["V", "1a", 0.4943, 0.2806, 0.3083], ["V", "1a", 0.5302, 0.6658, 0.7159], ["V", "1a", 0.9947, 0.1029, 0.5095], ["O", "1a", 0.1194, 0.9175, 0.3282], ["O", "1a", 0.1423, 0.2559, 0.9834], ["O", "1a", 0.2358, 0.218, 0.5152], ["O", "1a", 0.2771, 0.5607, 0.7123], ["O", "1a", 0.3925, 0.5221, 0.2287], ["O", "1a", 0.4237, 0.8438, 0.8965], ["O", "1a", 0.6097, 0.0752, 0.1443], ["O", "1a", 0.6373, 0.7569, 0.4875], ["O", "1a", 0.7419, 0.2753, 0.4429], ["O", "1a", 0.7775, 0.4786, 0.7857], ["O", "1a", 0.8941, 0.0074, 0.7386], ["O", "1a", 0.9074, 0.6514, 0.0821]], "relaxed_in": "r²SCAN+U (U = 1.7 eV on Mn and 1 eV on V)", "starting_structure": "a calculated one from the Alexandria database"}, "values": {"filled_shells": {"Mn 3d": {"electrons_per_atom": 5.1, "centre_eV": -3.66, "lower_mark_eV": -6.1, "upper_mark_eV": -1.6}, "V 3d": {"electrons_per_atom": 2.9, "centre_eV": -5.5, "lower_mark_eV": -6.9, "upper_mark_eV": -2.5}, "O 2p": {"electrons_per_atom": 4.9, "centre_eV": -4.72, "lower_mark_eV": -6.5, "upper_mark_eV": -3.0}}, "shares_within_0.3_eV_of_the_valence_band_top_percent": {"V 3d": 65, "O 2p": 29, "Mn 3d": 2, "the rest": 3}, "shares_within_0.3_eV_of_the_conduction_band_bottom_percent": {"V 3d": 74, "O 2p": 21, "Mn 3d": 1, "the rest": 4}, "shares_of_the_highest_filled_state_percent": {"V 3d": 62, "O 2p": 31, "Mn 3d": 4, "the rest": 3}, "shares_of_the_lowest_empty_state_percent": {"V 3d": 74, "O 2p": 22, "Mn 3d": 1, "the rest": 3}, "other_spins_edge_below_the_valence_band_top_eV": 2.69, "other_spins_edge_above_the_conduction_band_bottom_eV": 0.16, "top_and_bottom_have_opposite_spins": false}, "ground_state": {"method": "r²SCAN+U", "program": "our DFT code", "energy_above_hull_meV_per_atom": 50, "magnetic_order": "ferromagnetic"}, "notes_on_the_results": {"notes": ["The remaining notes are on the crystal's structure and ground state.", "The electrons with a U may settle in several states, and this is the lowest that a search found in this cell."]}, "run_times": {"this_property": ["Our DFT code, r²SCAN+U single point with density of states (20 atoms, 150 k-points, 891-point k-mesh for the density of states, spin-polarised): 6.7 min on 16 vCPUs (Intel Xeon)."]}}